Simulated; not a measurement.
{"formula": "KBi", "space_group": "P2_1/c", "property": "refractive index and optical absorption", "method": {"name": "r²SCAN+rVV10 by independent particles, moved to HSE06's gap, without excitons, local fields, phonons or spin–orbit coupling", "program": "dft", "known_error": "In our tests on 54 crystals with direct gaps over 1.2 eV, it missed the refractive index measured below the gap by 3% on average, while Abbe numbers were about a quarter too high, and absorption near the edge was often only half the measured."}, "notes": ["If p, d or f levels of Bi form a band edge, spin–orbit coupling mixes them, which can brighten a weak or forbidden transition, though not one that parity forbids, and can shrink the spread between polarisations.", "The onsets share the error of HSE06's gap. In our tests on 56 compounds of Tl, Pb or Bi, HSE06 without spin–orbit coupling missed the measured gap by 0.5 eV on average, and was usually too wide.", "Coordinates of k are in the reciprocal axes of the conventional cell.", "The remaining notes are on the crystal's structure and ground state.", "The ground state's band edges weren't searched for again with spin–orbit coupling, so its gap with that may be too wide. The ground state's two gaps alone don't show whether spin–orbit coupling has inverted the bands.", "Without spin–orbit coupling, the gap in r²SCAN+rVV10 of a compound of Pb, Bi or Po can be far wider than the real one, as it is in PbTe and Bi₂Te₃.", "With spin–orbit coupling a gap in r²SCAN+rVV10 is usually too narrow, unless the bands are inverted, so it needn't be nearer the real one than the gap without."], "caution": "Some of these results are doubtful; see the notes after them.", "structure": {"cell": {"a": 14.228, "b": 7.226, "c": 13.425, "beta": 113.77}, "sites": [["K", "4e", 0.1035, 0.2002, 0.4634], ["K", "4e", 0.1538, 0.5737, 0.6902], ["K", "4e", 0.3483, 0.6267, 0.0529], ["K", "4e", 0.3832, 0.133, 0.8566], ["Bi", "4e", 0.0808, 0.7044, 0.3894], ["Bi", "4e", 0.1102, 0.0669, 0.7286], ["Bi", "4e", 0.3862, 0.1154, 0.1277], ["Bi", "4e", 0.4244, 0.6463, 0.8175]], "relaxed_in": "r²SCAN+rVV10", "starting_structure": "a calculated one from the Materials Project"}, "values": {"refractive_index_at_long_wavelengths": 3.29, "electronic_permittivity": 10.8, "refractive_index_at_589_nm": 3.46, "refractive_index_at_589_nm_by_polarisation": {"at 27° from a": 2.9, "at 51° from c": 3.54, "along b": 3.87}, "birefringence_at_long_wavelengths": 0.491, "birefringence_at_589_nm": 0.966, "abbe_number": null, "onset_of_direct_absorption_at_1_per_μm_eV": 0.89, "onset_above_band_gap_eV": 0.07, "onset_of_direct_absorption_at_10_per_μm_eV": 1.38, "direct_absorption_at_589_nm_per_μm": 38, "efficiency_of_an_ideal_solar_cell_0.5_μm_thick_by_direct_absorption_percent": 25.4}, "ground_state": {"method": "r²SCAN+rVV10", "program": "dft", "energy_above_hull_meV_per_atom": 0, "magnetic_order": "none"}, "notes_on_the_results": {"notes": ["Every transition is moved up by 0.21 eV, which makes the least direct gap 0.85 eV, as in HSE06. The band gap in HSE06 is 0.82 eV, and without phonons nothing is absorbed between the two.", "The transition across r²SCAN+rVV10's least direct gap, at a point near k = (0.4, 0, 0.23), is weak: its Kane energy 2|p|²/m is 0.06 eV, as a mean over polarisations. The first transition at that point whose mean Kane energy is 1 eV or more lies 1.56 eV higher.", "Some polarisation reaches 1 per μm at 0.88 eV, and at 1.07 eV all of them do, a spread of 0.19 eV. The first polarisation lies along b and the last along c, 90° apart.", "Up to 8 eV, the mean ε₂, smoothed by 0.1 eV, has peaks of 13 at 2.2 eV and 9.5 at 4.2 eV.", "Light of 589 nm lies above the direct gap, so the index there is the real part of a complex one, which we haven't tested and which can change fast with the wavelength. The mean index doesn't rise from 656 nm to 486, where it is 3.78 and 2.24, so it has no Abbe number.", "Sunlight (AM1.5G) offers 53.5 mA/cm² above the band gap of 0.82 eV, of which a film 500 nm thick on a mirror, with no reflection at its front, absorbs 52.0. With only the radiative loss of a perfect absorber with that gap, a film's efficiency would be 25.4%.", "Spin–orbit coupling, which is left out, narrows the least direct gap by 0.27 eV, and may move the onsets by as much. A solar cell's efficiency could be far from this one.", "Spin–orbit coupling may invert these bands, which would make this spectrum's edge false."]}, "run_times": {"this_property": ["HSE06 single point with band energies (32 atoms, 9 k-points, bands at 10 k-points): 78 s on 32 vCPUs (Intel Xeon).", "r²SCAN+rVV10 single point with independent-particle optics (32 atoms, 32 k-points, 16-point k-mesh for the optics, 402 bands, k·p interpolation between the k-points): 2.1 min on 16 vCPUs (Intel Xeon).", "r²SCAN+rVV10 single point with independent-particle optics (32 atoms, 32 k-points, 1 k-point for the optics, 56 empty bands): 97 s on 16 vCPUs (Intel Xeon).", "Together these used 1.7 vCPU-hours."]}}